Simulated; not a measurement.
{"formula": "Zn3WN4", "space_group": "Pmn2_1", "property": "barrier to an ion's migration", "of": {"ion": "Zn", "charge": 2, "mechanism": "interstitial", "path": "the easiest"}, "method": {"name": "r²SCAN in a supercell, on paths from nudged elastic bands in the learned potential PET-MAD", "program": "The DFT code, with UPET 0.3.1 and ASE 3.30 for the paths", "known_error": "For insulators' own interstitials we have compared only four barriers with measurements, and plain r²SCAN was 0.2 to 0.4 eV too low for F in three fluorites, and 0.06 for Ag in AgBr."}, "notes": ["The barrier is the least energy, above the lowest form of one isolated interstitial, at which the hops that were found join into an endless path. The energy to make the interstitial, its binding to other defects, and zero-point motion are left out.", "The supercell has 64 atoms and repeats every 10.1 Å, with the crystal's lattice held. The interstitial is made by adding Zn²⁺, against a uniform background charge, so no polaron goes with it.", "The potential's own figures, the hops' lengths and the size corrections come from structures that the learned potential PET-MAD relaxed and DFT didn't. The potential was trained on r²SCAN, and has no notion of charge.", "Each energy has its own size correction, for the strain between the defect and its periodic copies, which the potential finds in a cell of 256 atoms.", "The search follows a limited number of forms and hops, and can miss a lower path.", "Fixed settings of the search for hops, unless a run says otherwise: BFGS relaxes the defect's forms to 0.015 eV/Å or for 150 steps, whichever comes first. Each hop is first relaxed halfway along, in up to 5 of the roomiest ways past the atoms in between. Only hops that may bear on a barrier, and a few more, get a band, by one of those ways. Another way gets one only if its middle lies below that band's top, so a lower way can be missed. A band starts with 5 to 9 images between its ends, and has springs of 1 eV/Å² and the improved tangent. FIRE moves it to 0.3 eV/Å or for 25 steps, and then, with its top image climbing and looser limits for the others, to 0.04 eV/Å or for 80 steps. A band that passes a resting place is split there. A top image that hasn't settled is then moved on its own, by BFGS. A hop is given up if its ends relax to other places, if over 0.12 eV/Å is left on its top image, or if an atom jumps over 2.2 Å between images. In a larger cell BFGS relaxes each form and saddle to 0.01 eV/Å or for 110 steps, with a saddle kept from moving along its unstable mode, or along its band if none is found. It counts as lost there if its fastest atom's distance to one of its 4 nearest neighbours changes by over 0.3 Å. Any band still running 120 minutes into the search is stopped, and so is any relaxation at 180 minutes.", "Fixed settings of the denser bands in PET-MAD: up to 12 hops that still have no saddle, and may decide the easiest path or the barrier that was asked for, get such bands from two starts, and keep the lower. Those have 7 to 35 images between their ends, whatever number the run has set, and springs of 5 eV/Å². FIRE moves them whole for up to 250 steps, and only then do their top images climb, by BFGS. They are given up 220 minutes into the search, and in this potential the search's other two limits on time are 180 minutes longer than usual.", "Fixed settings of DFT's correction of a hop: it takes up to 10 quasi-Newton steps, which start from the potential's force constants and move no atom over 0.2 Å. They end once the next is predicted to change the energy by under 0.02 eV, or 0.06 after the last that is allowed, and that change is added. A saddle whose first forces reach 0.15 eV/Å (rms) is also tested by a step off it, if any step is left.", "The values leave out spin–orbit coupling.", "The remaining notes are on the crystal's structure and ground state.", "The gap in r²SCAN is typically 20 to 30% too narrow, by our tests."], "caution": "Some of these results are doubtful; see the notes after them.", "structure": {"cell": {"a": 6.514, "b": 5.634, "c": 5.309}, "sites": [["Zn", "2a", 0, 0.1676, 0], ["Zn", "4b", 0.2487, 0.3324, 0.4993], ["W", "2a", 0, 0.83, 0.5], ["N", "2a", 0, 0.1433, 0.6163], ["N", "2a", 0, 0.8292, 0.1498], ["N", "4b", 0.2366, 0.6735, 0.6159]], "relaxed_in": "r²SCAN", "starting_structure": "a calculated one from the Materials Project"}, "values": {"barrier_eV": 0.26, "path_crosses_the_crystal": "in the ac plane", "hops_calculated_in_DFT": [{"between": "form B and form B", "atoms_move_by_Å": [2.37, 2.29], "saddle_above_the_lowest_form_eV": 0.26}], "energy_above_the_lowest_form_eV": {"form B": 0.0, "form A": 0.03}, "neighbours_of_the_ion_that_moves_farthest": {"at_the_limiting_saddle": "3 N at 1.87 to 2.04 Å and 3 Zn at 2.38 to 2.49 Å", "nearest_other_atom_there": "N at 2.85 Å", "nearest_N_there_had_they_not_moved": "1.78 to 2.14 Å", "nearest_N_when_it_is_on_its_lattice_site": "4 at 2.03 Å"}, "size_correction_in_the_barrier_eV": 0.01, "by_the_learned_potential_alone": {"barrier_eV": 0.33, "energies_along_the_limiting_hop_without_size_correction_eV": [0.07, 0.21, 0.27, 0.31, 0.36, 0.26, 0.08], "limiting_hop_bows_by_Å": 0.5}}, "ground_state": {"method": "r²SCAN", "program": "dft", "energy_above_hull_meV_per_atom": 0, "magnetic_order": "none"}, "notes_on_the_results": {"notes": ["As the potential relaxes it, without DFT, the interstitial can rest in several forms. Form A is at (0.00, 0.47, 0.19), with 3 N at 1.91 to 1.99 Å, 1 W at 2.72 Å and 5 Zn at 2.39 to 2.58 Å. Form B, which is 0.03 eV higher, is at (0.00, 0.45, 0.80), with 3 N at 1.97 to 2.16 Å, 2 more N at 2.44 Å, 1 W at 2.71 Å and 5 Zn at 2.36 to 2.58 Å. Form C, which is 0.71 eV higher, is at (0.25, 0.01, 0.26), with 3 N at 2.00 Å, 2 W at 2.49 Å and 4 Zn at 2.45 to 2.54 Å.", "The potential's figures are counted from its own lowest form, which it puts 0.03 eV below the one that is lowest in r²SCAN.", "On the potential's interstitial and saddle, r²SCAN found forces of 0.11 eV/Å (rms). Relaxing them in r²SCAN moved atoms by up to 0.08 Å. That took 1 step for the interstitial and 1 step for the saddle.", "Of 40 candidate hops, the potential has a finished band for 28. The search dropped 5 of the 40 beforehand, for lying over about 5 eV halfway or for sliding to another resting place. With no correction for the cell's size, it has the limiting hop's top at 0.36 eV. The lowest hops that this calculation left to the potential are one from form B to form A, of 2.06 Å along c, with its top at 0.45 eV; one from form A to form A, in which 2 atoms move together, by 2.44 and 2.22 Å, at 0.67 eV; one from form A to form C, in which 2 atoms move together, by 2.29 and 1.97 Å, at 0.77 eV. Those with no finished band include one from form A to form C, in which 2 atoms move, by 2.44 and 2.35 Å, whose roughly relaxed middle lies at 0.72 eV (though its saddle is probably over 0.76).", "No barrier is given for all three directions, since what the learned potential takes for a saddle is, in DFT, lower than the place that it leads from, so the true saddle wasn't found.", "In the supercell the potential has 0.36 eV for the saddle that limits its own easiest path, and on the same structures, with no atom moved, a second potential, PET-OMat, has 0.32 eV."]}, "run_times": {"this_property": ["The learned potential PET-MAD, relaxations and nudged elastic bands for an interstitial's hops, then single points of the smaller cell in PET-OMat (65 atoms, at least 28 paths, minima and saddles relaxed again with 257 atoms): 3.1 h on 16 vCPUs (AMD EPYC).", "The learned potential PET-MAD, finite-difference Hessian to precondition DFT's steps, 3 runs (65 atoms): 59 to 78 s each on 4 vCPUs (AMD EPYC), summing to 3.5 min.", "r²SCAN single point, 6 runs (65 atoms, 1 k-point, charged cell): 16 to 28 s each on 4 vCPUs (Intel Xeon), summing to 2.2 min.", "Together these used 50 vCPU-hours."]}}